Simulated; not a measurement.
{"formula": "GdScGeH", "space_group": "I4/mmm", "property": "magnetic ground state among collinear orders", "method": {"name": "r²SCAN", "program": "dft", "known_error": "On compounds whose moments are Gd's in our tests, it told rightly whether a magnet has a net moment or is an antiferromagnet in 74 of 88, and gave a net moment to 14 of the 68 antiferromagnets. Its competing phases and elements may have used one too. Put on one zero, their energies agreed within 0.13 meV per atom in nine of ten, but about one magnetic run in fifty ended in another state."}, "notes": ["The moments are spins alone, and a site's is that within a sphere whose radius is about 0.4 of its atom's shortest bond.", "r²SCAN can choose the wrong magnetic order in a metal."], "caution": "Some of these results are doubtful; see the notes after them.", "values": {"magnetic_order": "antiferromagnetic", "kind_of_order_is_decided_in_this_method": false, "net_moment_μB_per_formula_unit": 0.0, "site_moments_μB": {"Gd": [6.93, -6.93], "Sc": -0.03, "Ge": [0.05, -0.05]}, "list_of_orders": [{"order": "the ground state's order (spins opposed in none of the Gd–Gd pairs at 3.68 Å, none at 4.16 Å and all at 6.02 Å)", "energy_meV_per_magnetic_atom": -1.5}, {"order": "parallel spins", "energy_meV_per_magnetic_atom": 0}, {"order": "spins opposed in all of the Gd–Gd pairs at 3.68 Å, none at 4.16 Å and all at 6.02 Å", "energy_meV_per_magnetic_atom": 1.7}, {"order": "spins opposed in all of the Gd–Gd pairs at 3.68 Å, none at 4.16 Å and none at 6.02 Å", "energy_meV_per_magnetic_atom": 2.6}]}, "structure": {"cell": {"a": 4.161, "c": 16.494}, "sites": [["Gd", "4e", 0, 0, 0.183], ["Sc", "4c", 0, 0.5, 0], ["Ge", "4e", 0, 0, 0.3854], ["H", "4d", 0, 0.5, 0.25]], "relaxed_in": "r²SCAN", "starting_structure": "a calculated one from the Open Quantum Materials Database"}, "ground_state": {"method": "r²SCAN", "program": "dft", "energy_above_hull_meV_per_atom": 83}, "notes_on_the_results": {"notes": ["By their coarse meshes of k-points, the list's energies can be several meV off.", "The magnetic order is undecided, since the lowest states are too close to rank with confidence. One of them has a net moment of 7.1 μB per formula unit, and the values are for another. Spins are parallel out to 5.88 Å, and opposed in all of the Gd–Gd pairs at 6.04 Å and in none at 6.94 Å. The spins form (001) layers 2.2 to 6.0 Å apart, two up and two down.", "This is the lowest state found from eight collinear starts. The list's distances and energies, per Gd, are from rougher runs with fewer k-points, on the structure relaxed from parallel spins. With the two compared states relaxed and with the full k-points, this state lies 2.3 meV per Gd below parallel spins. The list leaves out further states, from +5.7 up."]}}